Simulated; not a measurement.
{"formula": "SrAg2SeS", "space_group": "I4cm", "property": "relaxed structure and formation energy", "method": {"name": "r²SCAN+rVV10", "program": "dft"}, "notes": ["A learned potential took the relaxation's first steps, and DFT finished it. No distortion of lower symmetry was looked for, except any that an order of spins or orbitals brings, so the crystal may be unstable against one.", "The hull is built from a list of measured and predicted phases of these elements, in the same method. Most of those were relaxed by a learned potential and then loosely by DFT, which in a few left the potential's cell as it was.", "In our tests the cohesive energies of 22 transition metals missed by 0.4 eV per atom on average, and a compound carries its elements' errors in proportion.", "Our list of phases has no other structure of this formula, so none was compared.", "r²SCAN+rVV10 puts Cu's and Ag's filled d levels too high, so such a compound's gap is typically 0.6 to 1.1 eV too narrow, and can close."], "structure": {"cell": {"a": 6.038, "c": 13.814}, "sites": [["Ag", "8c", 0.1653, 0.6653, 0], ["Sr", "4a", 0, 0, 0.189], ["Se", "4a", 0, 0, 0.4047], ["S", "4b", 0.5, 0, 0.1577]], "relaxed_in": "r²SCAN+rVV10", "before_relaxation": {"source": "a calculated one from the Alexandria database", "space_group": "I4cm", "cell": {"a": 6.122, "c": 13.961}, "sites": [["Ag", "8c", 0.1661, 0.6661, 0], ["Sr", "4a", 0, 0, 0.1887], ["Se", "4a", 0, 0, 0.4056], ["S", "4b", 0.5, 0, 0.1575]]}}, "values": {"formation_energy_eV_per_atom": -0.945, "energy_above_hull_meV_per_atom": 126, "cohesive_energy_eV_per_atom": 3.76, "band_gap_eV": 1.24, "gap_is_direct": false, "least_direct_gap_eV": 1.26, "density_g_per_cm3": 5.47, "volume_Å3_per_atom": 25.18, "magnetic_order": "none", "dimensions_of_bonding": 3, "is_polar": true, "nearest_neighbours_Å": {"Ag–S": 2.6, "Ag–Se": 2.61, "Sr–Se": 2.98}, "neighbours": {"Ag": "1 S at 2.60 Å, 2 Se at 2.61 Å and 5 Ag (1 at 2.82 and 4 at 3.19 Å)", "Sr": "1 Se at 2.98 Å and 4 S at 3.05 Å [SrSeS₄ square pyramid; 1 more Se at 3.93 Å]", "Se": "4 Ag at 2.61 Å and 1 Sr at 2.98 Å", "S": "2 Ag at 2.60 Å (66° apart) and 4 Sr at 3.05 Å"}, "shortest_distances_of_other_pairs_Å": {"Ag–Sr": 3.45}, "lowest_mixture_of_other_formulas": [{"formula": "Ag2Se", "space_group": "P2_12_12_1", "share_of_atoms": 0.6, "formation_energy_eV_per_atom": -0.125, "structure_is_from": "the Materials Project"}, {"formula": "SrS", "space_group": "Fm-3m", "share_of_atoms": 0.4, "formation_energy_eV_per_atom": -2.489, "structure_is_from": "the Materials Project"}], "energy_above_that_mixture_meV_per_atom": 126}, "notes_on_the_results": {"notes": ["Through its 2 Se and 1 S, Ag shares corners with 7 Ag (Ag–S/Se–Ag 66 to 119°) and 6 Sr. Through its 1 Se and 4 S, Sr shares edges with 4 Sr, and corners with 12 Ag and 4 Sr (Sr–S–Sr 164°).", "The formation energy is relative to fcc Ag, fcc Sr (ferromagnetic in r²SCAN+rVV10, unlike the real metal; the moments lower that metal by about 8 meV per Sr atom), trigonal Se and orthorhombic S₈.", "No moments survive from a start with parallel spins.", "The band gap is indirect, from the zone-boundary point k = (0.5, 0.5, 0) to Γ. The least direct gap lies at Γ. Here k is in the reciprocal axes of the conventional cell."], "on_the_method": {"known_error": "On compounds with a large volume per atom in our tests, it missed measured formation enthalpies by 0.06 eV per atom and volumes by 1.7% on average. Its competing phases and elements may have used any of our builds. Put on one zero, their energies agreed within 0.13 meV per atom in nine of ten, but about one magnetic run in fifty ended in another state."}}, "run_times": {"relaxation_and_ground_state": ["The learned potential PET-MAD, first guess at the structure, which DFT may not use (10 atoms): 15 s on 4 vCPUs (AMD EPYC).", "r²SCAN+rVV10 single point, 2 runs (10 atoms): 18 s (147 k-points) and 19 s (32 k-points, spin-polarised) on 4 vCPUs (Intel Xeon).", "r²SCAN+rVV10 relaxation (10 atoms, 32 k-points, 6 steps): 26 s on 4 vCPUs (Intel Xeon).", "r²SCAN+rVV10 single point with band energies, 2 runs (10 atoms, 36 k-points): 19 s (bands at 21 k-points) and 31 s (bands at 40 k-points) on 4 vCPUs (Intel Xeon).", "Together these used 8.5 vCPU-minutes."]}}